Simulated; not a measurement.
{"formula": "BaBiBSe4", "space_group": "P2_1/m", "property": "phonon spectrum", "method": {"name": "harmonic phonons by finite displacements in r²SCAN+rVV10", "program": "Our DFT code for the forces and phonopy 4.13 for the interpolation, with our own scripts for the force constants and sums", "known_error": "In our tests of r²SCAN, 11 of 136 crystals with a measured structure had an imaginary mode, and in 7 crystals whose lowest mode was at 20i to 73i cm⁻¹, VASP's lay within 9 cm⁻¹ of it."}, "notes": ["The force constants are from frozen waves at 8 distinct wavevectors, on a superlattice that is at least 13 Å across.", "The LO–TO splitting is from Born charges and ε∞ found by perturbation theory in our DFT code with r²SCAN.", "The optical frequencies at Γ are without the shift of the longitudinal modes.", "The zone's boundary is listed only where a wave doubles the cell.", "The dispersion's lines are in the reciprocal axes of the conventional cell, and run from Γ up to the wave that doubles the primitive cell. A point with * is interpolated, which is least sure for the lowest branches, and can make a real mode imaginary. At ζ = 0 the longitudinal modes have their shift for that direction.", "A negative frequency is an imaginary one.", "Wavevectors q are in the reciprocal axes of the conventional cell.", "The vibrations are calculated without spin–orbit coupling, which can shift them with such heavy atoms.", "The remaining notes are on the crystal's structure and ground state.", "Without spin–orbit coupling, the gap in r²SCAN+rVV10 of a compound of Pb, Bi or Po can be far wider than the real one, as it is in PbTe and Bi₂Te₃.", "With spin–orbit coupling a gap in r²SCAN+rVV10 is usually too narrow, so it needn't be nearer the real one than the gap without."], "caution": "Some of these results are doubtful; see the notes after them.", "structure": {"cell": {"a": 6.606, "b": 6.713, "c": 8.621, "beta": 108.46}, "sites": [["Ba", "2e", 0.2136, 0.25, 0.4286], ["Bi", "2e", 0.2605, 0.25, 0.9582], ["B", "2e", 0.707, 0.25, 0.8086], ["Se", "2e", 0.8906, 0.25, 0.0549], ["Se", "2e", 0.8985, 0.25, 0.6555], ["Se", "4f", 0.4911, 0.5062, 0.2372]], "relaxed_in": "r²SCAN+rVV10", "starting_structure": "a calculated one from the Alexandria database"}, "values": {"has_imaginary_modes": true, "most_imaginary_frequency_cm-1": -59, "most_imaginary_at": "q = (0, 0, 1/2)", "highest_frequency_cm-1": 585, "optical_frequencies_at_gamma_cm-1": [-59, 11, 48, 55, 60, 60, 67, 70, 84, 84, 85, 92, 96, 100, 100, 108, 111, 112, 113, 120, 131, 132, 138, 151, 152, 160, 162, 172, 174, 189, 192, 229, 229, 521, 527, 570, 570, 578, 580], "highest_longitudinal_frequency_at_gamma_cm-1": 585, "frequencies_at_zone_boundary_cm-1": {"q = (0, 0, 1/2)": [-59, 21, 31, 32, 45, 48, 51, 54, 68, 69, 70, 83, 86, 88, 90, 90, 98, 107, 107, 114, 114, 123, 127, 134, 137, 140, 150, 153, 162, 162, 172, 173, 192, 192, 229, 230, 524, 530, 568, 569, 577, 580], "q = (1/2, 0, 0)": [-57, -29, 39, 49, 51, 51, 55, 59, 61, 63, 71, 78, 79, 84, 87, 94, 104, 107, 108, 110, 111, 113, 125, 128, 134, 135, 150, 154, 155, 163, 182, 183, 186, 195, 229, 230, 521, 526, 574, 579, 581, 582], "q = (1/2, 0, 1/2)": [-55, -28, 27, 31, 41, 48, 57, 64, 65, 71, 78, 78, 84, 87, 89, 90, 95, 102, 109, 109, 113, 120, 121, 132, 133, 138, 152, 152, 153, 157, 183, 184, 188, 194, 228, 229, 521, 531, 570, 580, 581, 583], "q = (0, 1/2, 1/2)": [-2, -2, 45, 45, 53, 53, 59, 59, 62, 62, 81, 81, 84, 84, 88, 88, 102, 102, 111, 111, 117, 117, 132, 132, 142, 142, 160, 160, 166, 166, 169, 169, 182, 182, 225, 225, 525, 525, 563, 563, 580, 580], "q = (0, 1/2, 0)": [6, 6, 42, 42, 49, 49, 55, 55, 67, 67, 76, 76, 85, 85, 90, 90, 93, 93, 110, 110, 123, 123, 132, 132, 142, 142, 158, 158, 167, 167, 170, 170, 184, 184, 225, 225, 523, 523, 564, 564, 582, 582], "q = (1/2, 1/2, 0)": [14, 14, 33, 33, 51, 51, 58, 58, 65, 65, 77, 77, 84, 84, 90, 90, 102, 102, 110, 110, 119, 119, 129, 129, 142, 142, 150, 150, 164, 164, 179, 179, 186, 186, 225, 225, 522, 522, 569, 569, 583, 583], "q = (1/2, 1/2, 1/2)": [19, 19, 38, 38, 51, 51, 57, 57, 67, 67, 75, 75, 83, 83, 91, 91, 100, 100, 109, 109, 121, 121, 127, 127, 141, 141, 150, 150, 164, 164, 180, 180, 186, 186, 224, 224, 524, 524, 566, 566, 584, 584]}, "dispersion_cm-1": {"(ζ, 0, 0)": {"ζ = 0": [-59, 0, 0, 0, 11, 48, 55, 60, 60, 67, 70, 84, 84, 85, 92, 99, 100, 104, 111, 112, 113, 120, 130, 131, 138, 139, 151, 152, 162, 163, 172, 180, 189, 196, 229, 232, 521, 527, 570, 578, 580, 581], "ζ = 1/4*": [-58, -24, 26, 34, 37, 46, 55, 59, 64, 64, 73, 80, 82, 84, 93, 93, 98, 109, 111, 111, 113, 115, 130, 132, 132, 137, 151, 153, 157, 165, 177, 183, 186, 196, 229, 231, 521, 526, 572, 580, 580, 581], "ζ = 1/2": [-57, -29, 39, 49, 51, 51, 55, 59, 61, 63, 71, 78, 79, 84, 87, 94, 104, 107, 108, 110, 111, 113, 125, 128, 134, 135, 150, 154, 155, 163, 182, 183, 186, 195, 229, 230, 521, 526, 574, 579, 581, 582]}, "(0, ζ, 0)": {"ζ = 0": [0, 0, 0, 5, 11, 48, 55, 60, 61, 67, 70, 84, 84, 85, 92, 96, 99, 100, 108, 112, 113, 120, 128, 132, 138, 138, 152, 160, 160, 162, 172, 174, 189, 192, 229, 229, 521, 527, 569, 570, 578, 585], "ζ = 5/24*": [-16, 20, 21, 30, 33, 50, 53, 58, 60, 66, 74, 81, 83, 89, 90, 94, 95, 98, 109, 113, 116, 119, 131, 131, 138, 142, 154, 159, 162, 164, 171, 173, 188, 189, 227, 228, 521, 526, 567, 568, 579, 585], "ζ = 1/4*": [-16, 23, 24, 34, 38, 51, 53, 58, 61, 65, 75, 80, 82, 89, 90, 94, 95, 97, 109, 113, 116, 121, 130, 131, 138, 143, 155, 158, 163, 164, 171, 173, 187, 188, 227, 227, 521, 526, 566, 567, 580, 584], "ζ = 1/2": [6, 6, 42, 42, 49, 49, 55, 55, 67, 67, 76, 76, 85, 85, 90, 90, 93, 93, 110, 110, 123, 123, 132, 132, 142, 142, 158, 158, 167, 167, 170, 170, 184, 184, 225, 225, 523, 523, 564, 564, 582, 582]}, "(0, 0, ζ)": {"ζ = 0": [-59, 0, 0, 0, 11, 48, 55, 60, 61, 67, 70, 84, 84, 85, 92, 96, 100, 108, 111, 112, 113, 120, 131, 132, 138, 150, 151, 152, 161, 162, 172, 174, 189, 195, 229, 229, 521, 531, 570, 570, 578, 580], "ζ = 1/4*": [-59, 14, 19, 22, 34, 49, 54, 54, 62, 69, 71, 83, 84, 87, 91, 95, 98, 108, 109, 113, 114, 119, 132, 132, 138, 145, 151, 152, 161, 162, 172, 174, 190, 194, 229, 229, 522, 531, 569, 570, 578, 580], "ζ = 1/2": [-59, 21, 31, 32, 45, 48, 51, 54, 68, 69, 70, 83, 86, 88, 90, 90, 98, 107, 107, 114, 114, 123, 127, 134, 137, 140, 150, 153, 162, 162, 172, 173, 192, 192, 229, 230, 524, 530, 568, 569, 577, 580]}}, "density_of_states": {"bin_width_cm-1": 40, "percent_of_modes": [5, 19, 23, 17, 13, 5, 0, 0, 0, 0, 0, 0, 0, 5, 10], "percent_imaginary": 3.5}, "mean_frequency_cm-1": null, "zero_point_energy_meV_per_atom": null, "vibrational_entropy_J_per_K_mol_atoms": null, "isochoric_heat_capacity_J_per_K_mol_atoms": null}, "ground_state": {"method": "r²SCAN+rVV10", "program": "our DFT code", "energy_above_hull_meV_per_atom": 42, "magnetic_order": "none"}, "notes_on_the_results": {"notes": ["There are imaginary modes at 5 of the 8 wavevectors that were calculated. The lowest calculated mode is 59i cm⁻¹ at q = (0, 0, 1/2). It has 64% of its kinetic energy on Se and 35% on Bi, and moves the atoms mostly along b. Se moves furthest. So the crystal would distort at 0 K, unless zero-point motion prevents it. Heat can make such a structure stable, which harmonic phonons can't show.", "The sums over the modes don't count as values, since they need every mode to be real. With every imaginary mode, which is 3.5% of all, taken as a real one of the same size, the sums over the zone give a mean frequency of 174 cm⁻¹, a zero-point energy of 32.4 meV per atom, and at 298 K an entropy of 39.8 and a heat capacity of 22.8 J/(K·mol of atoms). The lowest gap in the spectrum runs from 197 to 224 cm⁻¹."]}, "run_times": {"this_property": ["Our DFT code, r²SCAN+rVV10 single point, 110 runs: from 14 s (14 atoms, 96 k-points) to 99 s (28 atoms, 48 k-points) on 16 vCPUs, summing to 97 min.", "Our DFT code, r²SCAN DFPT permittivity and Born charges with their ground state (14 atoms, 48 k-points, further k-points of its own for the field's response): 80 s on 16 vCPUs (Intel Xeon).", "phonopy, phonon spectrum and thermal properties from given force constants (14 atoms): 3 s on 4 vCPUs (AMD EPYC).", "phonopy, phonon density of states from given force constants (14 atoms): 2 s on 4 vCPUs (AMD EPYC).", "phonopy, phonon dispersion from given force constants (14 atoms): 1 s on 4 vCPUs (AMD EPYC).", "Together these used 26 vCPU-hours."]}}